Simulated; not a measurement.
{"formula": "Fe3Ni7Pd2", "space_group": "C2/m", "property": "relaxed structure and formation energy", "method": {"name": "r²SCAN", "program": "dft", "known_error": "On magnetic metals in our tests, it missed measured formation enthalpies by 0.08 eV per atom and volumes by 2% on average. Its competing phases and elements may have used any of our builds. Put on one zero, their energies agreed within 0.13 meV per atom in nine of ten, but about one magnetic run in fifty ended in another state."}, "notes": ["A learned potential took the relaxation's first steps, and DFT finished it. No distortion of lower symmetry was looked for, except any that an order of spins or orbitals brings, so the crystal may be unstable against one.", "The hull is built from a list of measured and predicted phases of these elements, in the same method. Most of those were relaxed by a learned potential and then loosely by DFT, which in a few left the potential's cell as it was.", "In our tests the cohesive energies of 22 transition metals missed by 0.4 eV per atom on average, and a compound carries its elements' errors in proportion.", "The states at the Fermi level are averaged over about 0.1 eV.", "A label such as Fe1 counts that element's sites, in the structure's order.", "The formation energy is relative to ferromagnetic bcc Fe, ferromagnetic fcc Ni and fcc Pd (ferromagnetic in r²SCAN, unlike the real metal; the moments lower that metal by about 10 meV per Pd atom).", "Our list of phases has no other structure of this formula, so none was compared.", "r²SCAN puts the magnetic metals Cr, Fe and Co too low in energy beside many of their compounds, so one that has been made can seem unstable, most of all where that element is among its competing phases. In our tests, the formation energies of CoSb, Co₂P, Zr₂Co, HfCo₂, FeGe, FeSi and Cr₃Si lay about 0.1 to 0.2 eV per atom above measured ones, but those of Pt's alloys with Cr or Fe (CrPt₃, FePt, FePt₃ and Fe₃Pt) lay about as far below.", "r²SCAN can give a metal moments that are too large, or that the real one lacks, and can choose the wrong order."], "structure": {"cell": {"a": 13.105, "b": 2.579, "c": 8.33, "beta": 90.27}, "sites": [["Fe", "2a", 0, 0, 0], ["Fe", "4i", 0.2259, 0, 0.2484], ["Ni", "2c", 0, 0, 0.5], ["Ni", "4i", 0.1174, 0, 0.7485], ["Ni", "4i", 0.3314, 0, 0.4941], ["Ni", "4i", 0.3323, 0, 0.0058], ["Pd", "4i", 0.4453, 0, 0.7478]], "relaxed_in": "r²SCAN", "before_relaxation": {"source": "a calculated one from the Alexandria database", "space_group": "C2/m", "cell": {"a": 13.242, "b": 2.6, "c": 8.387, "beta": 90.08}, "sites": [["Fe", "2a", 0, 0, 0], ["Fe", "4i", 0.226, 0, 0.2486], ["Ni", "2c", 0, 0, 0.5], ["Ni", "4i", 0.1171, 0, 0.7492], ["Ni", "4i", 0.3312, 0, 0.4951], ["Ni", "4i", 0.3319, 0, 0.0047], ["Pd", "4i", 0.4449, 0, 0.7487]]}}, "values": {"formation_energy_eV_per_atom": -0.018, "energy_above_hull_meV_per_atom": 119, "cohesive_energy_eV_per_atom": 4.58, "band_gap_eV": 0.0, "states_at_fermi_level_per_eV_per_atom": 0.87, "unenhanced_sommerfeld_coefficient_mJ_per_K2_per_mol_of_atoms": 2.05, "density_g_per_cm3": 9.33, "volume_Å3_per_atom": 11.73, "magnetic_order": "ferromagnetic", "kind_of_order_is_decided_in_this_method": true, "net_moment_μB_per_formula_unit": 14.62, "dimensions_of_bonding": 3, "is_polar": false, "nearest_neighbours_Å": {"Fe–Ni": 2.42, "Ni–Pd": 2.54}, "neighbours": {"Fe1": "6 Ni (4 at 2.55 and 2 at 2.61 Å), 4 Pd at 2.56 Å and 2 Fe at 2.58 Å [cuboctahedron]", "Fe2": "8 Ni at 2.42 to 2.62 Å, 2 Fe at 2.58 Å and 2 Pd at 2.59 Å [anticuboctahedron]", "Ni1": "4 Pd at 2.54 Å and 8 Ni (4 at 2.56, 2 at 2.57 and 2 at 2.58 Å) [cuboctahedron]", "Ni2": "3 Fe (2 at 2.42 and 1 at 2.61 Å), 7 Ni at 2.49 to 2.58 Å and 2 Pd at 2.60 Å [anticuboctahedron]", "Ni3": "3 Fe (1 at 2.46 and 2 at 2.62 Å), 8 Ni at 2.49 to 2.58 Å and 1 Pd at 2.58 Å [cuboctahedron]", "Ni4": "5 Fe (1 at 2.46, 2 at 2.55 and 2 at 2.59 Å), 6 Ni (2 at 2.50, 2 at 2.51 and 2 at 2.58 Å) and 1 Pd at 2.62 Å [cuboctahedron]", "Pd": "6 Ni at 2.54 to 2.62 Å, 4 Fe (2 at 2.56 and 2 at 2.59 Å) and 2 Pd at 2.58 Å [anticuboctahedron]"}, "lowest_mixture_of_other_formulas": [{"formula": "FeNi3", "space_group": "Pm-3m", "share_of_atoms": 0.75, "formation_energy_eV_per_atom": -0.13, "structure_is_from": "the Materials Project"}, {"formula": "Fe2NiPd6", "space_group": "Fmmm", "share_of_atoms": 0.188, "formation_energy_eV_per_atom": -0.155, "structure_is_from": "Alexandria"}, {"formula": "FePd2", "space_group": "I4/mmm", "share_of_atoms": 0.062, "formation_energy_eV_per_atom": -0.161, "structure_is_from": "Alexandria"}], "energy_above_that_mixture_meV_per_atom": 119}, "run_times": {"relaxation_and_ground_state": ["The learned potential PET-OMat, first guess at the structure, which DFT may not use (12 atoms): 10 s on 4 vCPUs (AMD EPYC).", "r²SCAN single point, 2 runs (12 atoms): 24 s (240 k-points, light settings) and 34 s (81 k-points, spin-polarised) on 4 vCPUs (Intel Xeon).", "r²SCAN single point, 21 runs (spin-polarised): from 13 s (12 atoms, 240 k-points, light settings) to 2.7 min (48 atoms, 100 k-points, light settings) on 16 vCPUs, summing to 19 min.", "r²SCAN relaxation, 5 runs (spin-polarised): from 55 s (12 atoms, 640 k-points, 4 steps) to 4.2 min (24 atoms, 168 k-points, 6 steps) on 16 vCPUs, summing to 10 min.", "r²SCAN single point with band energies, 2 runs (12 atoms, 640 k-points, spin-polarised): 76 s (bands at 195 k-points) and 2.1 min (bands at 194 k-points) on 16 vCPUs (Intel Xeon).", "Together these used 8.7 vCPU-hours."]}}